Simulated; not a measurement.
{"formula": "Ag15In4Al", "space_group": "P4/mmm", "property": "optical response and colour of a metal", "method": {"name": "r²SCAN", "program": "dft", "known_error": "In our tests on 21 metals, its reflectance near 633 nm missed the measured one by 4 percentage points in the median, but by 19 to 28 in copper, TiN and AuAl₂, and in an earlier test by 38 in VN."}, "notes": ["The spectrum is that of independent particles, without local fields or spin–orbit coupling. The free electrons' damping isn't calculated, but taken as 0.1 eV. The transitions between bands are smeared by 0.1 eV, and their lifetimes, which would smooth peaks and dips, are left out.", "A reflectance is a flat surface's at normal incidence, and the colour is that of its mirror reflection in daylight. They and ε are means over polarisations. The film is free-standing and has that mean ε, and the sunlight is AM1.5G. The sphere is far smaller than the wavelength, and a value for a range is a mean over photon energy.", "r²SCAN puts the filled d bands of Ag too high, so any transitions from them begin too low, in a true metal by some tenths of an eV.", "The lowest plasmon is taken as the first energy at which ε₁ rises through zero with an ε₂ under 2, or under 5 if that zero is sharp."], "structure": {"cell": {"a": 4.159, "c": 20.814}, "sites": [["Ag", "1a", 0, 0, 0], ["Ag", "2e", 0, 0.5, 0.5], ["Ag", "2g", 0, 0, 0.1951], ["Ag", "2g", 0, 0, 0.3984], ["Ag", "4i", 0, 0.5, 0.0934], ["Ag", "4i", 0, 0.5, 0.2967], ["In", "2h", 0.5, 0.5, 0.1952], ["In", "2h", 0.5, 0.5, 0.3983], ["Al", "1c", 0.5, 0.5, 0]], "relaxed_in": "r²SCAN", "starting_structure": "a calculated one from the Alexandria database"}, "values": {"unscreened_plasma_energy_of_free_electrons_eV": 7.95, "least_unscreened_plasma_energy_over_polarisations_eV": 7.73, "polarisation_of_plasmon_and_onset": "none, as they are those of the mean ε", "lowest_plasmon_eV": null, "interband_onset_eV": null, "reflectance_percent": {"450 nm": 68, "550 nm": 83, "633 nm": 86, "650 nm": 86}, "permittivity_at_633_nm": {"ε1": -20, "ε2": 8.1}, "interband_ε2": {"0.5 eV": 24, "0.75 eV": 31, "1 eV": 16, "1.25 eV": 14, "1.5 eV": 17, "2 eV": 7.0, "3 eV": 5.8, "5 eV": 3.7}, "plasmonic_quality_−ε1/ε2_at_633_nm": 2.5, "colour_CIELAB": {"L*": 93, "a*": -3, "b*": 10, "C*": 10}, "sunlight_absorbed_by_an_opaque_piece_percent": 16, "daylight_through_a_10_nm_film_percent": 36, "width_of_hyperbolic_range_eV": 0.0, "absorption_of_a_small_sphere_in_water_um2_per_um3": {"400 to 700 nm": 21, "700 to 1350 nm": 1.9}, "mean_interband_ε2_from_800_to_2500_nm": 19}, "ground_state": {"method": "r²SCAN", "program": "dft", "energy_above_hull_meV_per_atom": 20, "magnetic_order": "none"}, "notes_on_the_results": {"notes": ["The free electrons' plasma energy is 7.95 eV (8.1 across c and 7.7 along c). The mean ε₁ first rises through zero at 7.91 eV, but with an ε₂ of 2.3 that is too damped to count as a plasmon. With such a loss a zero counts only if its width is under a fifth of its energy, and this one's width is more than that energy. The mean ε has no plasmon up to 21 eV.", "Up to 8 eV, the mean ε₂ of the transitions between bands has a local peak of 5.9 at 3.0 eV. It is already over 1 at 0.3 eV, the lowest energy that is looked at, so no onset is given.", "The absorption of a small sphere of it in water has no strong, clear peak between 0.5 and 5 eV, but rises to 107 μm² per μm³ by 5 eV. The sphere's plasmon needs ε₁ near −3.5 and a small ε₂.", "From 7.89 eV to 8 eV, the highest that is looked at, ε₁ is negative for one polarisation and positive for another. But to count as hyperbolic it has to be larger in size than ε₂ in both, and no such range is 0.05 eV wide. Within that stretch it comes nearest at 7.93 eV, where ε is 0.02 + 2.2i across c and −0.02 + 2.3i along c."]}, "run_times": {"this_property": ["r²SCAN single point with independent-particle optics (20 atoms, 256 k-points, 128-point k-mesh for the optics, 281 bands, k·p interpolation between the k-points): 52 s on 16 vCPUs (AMD EPYC)."]}}